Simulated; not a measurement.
{"formula": "C16H10BrF3N2O", "space_group": "P-1", "property": "relaxed structure and formation energy", "method": {"name": "r²SCAN+rVV10", "program": "dft", "known_error": "On molecular and organic crystals with hydrogen in our tests, none with a Hubbard U, it put 14 formation energies 0.1 eV per atom below their measured enthalpies, and made volumes 5% too small, on average. Its competing phases and elements may have used any of our builds. Put on one zero, their energies agreed within 0.13 meV per atom in nine of ten, but about one magnetic run in fifty ended in another state."}, "notes": ["The hull is built from a list of measured and predicted phases of these elements, in the same method. Most of those were relaxed by a learned potential and then loosely by DFT, which in a few left the potential's cell as it was.", "The formation energy leaves out zero-point energy, which matters with so much hydrogen.", "The cohesive energy is relative to free atoms, and not to free molecules.", "An organic compound can lie far above the hull and still keep, since its bonds change only over high barriers.", "The groups are judged by their atoms' distances, and leave out bonds to metals.", "A label such as C1 counts that element's sites, in the structure's order.", "The formation energy is relative to graphite, H₂ molecules, O₂ molecules, N₂ molecules, solid Br₂ and F₂ molecules.", "Our list of phases has no other structure of this formula, so none was compared.", "In a crystal of molecules, the gap in r²SCAN+rVV10 was typically 35 to 45% narrower than by G₀W₀ in our tests."], "caution": "Some of these results are doubtful; see the notes after them.", "values": {"formation_energy_eV_per_atom": -0.217, "energy_above_hull_meV_per_atom": 346, "cohesive_energy_eV_per_atom": 5.17, "band_gap_eV": 3.28, "gap_is_direct": false, "least_direct_gap_eV": 3.33, "density_g_per_cm3": 1.75, "volume_Å3_per_atom": 11.04, "magnetic_order": "none", "covalent_groups_of_non_metals_per_formula_unit": {"C16H10BrF3N2O": 1}, "dimensions_of_bonding": 0, "is_polar": false, "nearest_neighbours_Å": {"C–H": 1.08, "C–N": 1.15, "C–O": 1.22, "C–F": 1.34, "C–C": 1.38, "C–Br": 1.89}, "neighbours": {"C1, C2 and C4": "1 H at 1.09 to 1.10 Å and 3 C at 1.51 to 1.55 Å", "C3 and C7": "3 C at 1.39 to 1.51 Å", "C5": "1 O at 1.22 Å and 2 C at 1.47 and 1.51 Å", "C6, C11 and C13": "1 H at 1.08 Å and 2 C at 1.38 to 1.40 Å (C–C–C 118 to 121°)", "C8 and C16": "1 N at 1.15 Å and 1 C at 1.46 to 1.47 Å (N–C–C 179°)", "C9": "2 C at 1.39 Å (122° apart) and 1 Br at 1.89 Å", "C10 and C12": "2 H at 1.09 Å (109 to 110° apart) and 2 C at 1.53 to 1.55 Å (C–C–C 101 to 104°)", "C14": "3 F (1 at 1.34, 1 at 1.35 and 1 at 1.36 Å) and 1 C at 1.52 Å", "C15": "4 C (1 at 1.46, 1 at 1.47 and 2 at 1.55 Å)", "H1, H2, H3, H4, H5, H6, H7, H8, H9 and H10": "1 C at 1.08 to 1.10 Å", "O": "1 C at 1.22 Å", "N1 and N2": "1 C at 1.15 Å", "Br": "1 C at 1.89 Å", "F1, F2 and F3": "1 C at 1.34 to 1.36 Å"}, "lowest_mixture_of_other_formulas": [{"formula": "C", "share_of_atoms": 0.47}, {"formula": "NH4Br", "space_group": "P-43m", "share_of_atoms": 0.182, "formation_energy_eV_per_atom": -0.6, "structure_is_from": "the Materials Project"}, {"formula": "NH4(HF)3F", "space_group": "R3c", "share_of_atoms": 0.182, "formation_energy_eV_per_atom": -1.365, "structure_is_from": "the Materials Project"}, {"formula": "NH4HF2", "space_group": "Pmna", "share_of_atoms": 0.121, "formation_energy_eV_per_atom": -1.183, "structure_is_from": "the Materials Project"}, {"formula": "CO2", "space_group": "Pa-3", "share_of_atoms": 0.045, "formation_energy_eV_per_atom": -1.384, "structure_is_from": "the Materials Project"}], "energy_above_that_mixture_meV_per_atom": 346}, "structure": {"cell": {"a": 6.926, "b": 7.079, "c": 15.463, "alpha": 101.13, "beta": 79.59, "gamma": 96.96}, "sites": [["C", "2i", 0.0649, 0.0807, 0.3298], ["C", "2i", 0.0964, 0.2914, 0.3126], ["C", "2i", 0.1075, 0.9625, 0.1618], ["C", "2i", -0.005, 0.0729, 0.7473], ["C", "2i", 0.1356, 0.3206, 0.2166], ["C", "2i", 0.1418, 0.8062, 0.0928], ["C", "2i", 0.1578, 0.1513, 0.1446], ["C", "2i", 0.1685, 0.2688, 0.4998], ["C", "2i", 0.2238, 0.8404, 0.008], ["C", "2i", 0.2563, 0.0453, 0.3576], ["C", "2i", 0.2378, 0.1808, 0.0578], ["C", "2i", 0.2772, 0.3875, 0.3565], ["C", "2i", 0.2719, 0.0262, -0.011], ["C", "2i", 0.2167, 0.0846, 0.7438], ["C", "2i", 0.308, 0.2432, 0.4158], ["C", "2i", 0.5059, 0.2651, 0.4385], ["H", "2i", -0.0341, 0.2155, 0.7378], ["H", "2i", 0.1059, 0.6602, 0.1057], ["H", "2i", 0.0319, 0.6309, 0.655], ["H", "2i", 0.0514, 0.9249, 0.6125], ["H", "2i", 0.2412, 0.9244, 0.3931], ["H", "2i", 0.2547, 0.5313, 0.3945], ["H", "2i", 0.2751, 0.3276, 0.0459], ["H", "2i", 0.3741, 1.0244, 0.3002], ["H", "2i", 0.3364, 0.0485, 0.9223], ["H", "2i", 0.41, 0.3961, 0.3065], ["O", "2i", 0.1589, 0.4854, 0.2009], ["N", "2i", 0.0565, 0.2878, 0.565], ["N", "2i", 0.3383, 0.7188, 0.543], ["Br", "2i", 0.2711, 0.6251, 0.9156], ["F", "2i", 0.2763, 0.9151, 0.7534], ["F", "2i", 0.2797, 0.2204, 0.8091], ["F", "2i", 0.3177, 0.1283, 0.6664]], "relaxed_in": "r²SCAN+rVV10", "before_relaxation": {"source": "a measured one from the Crystallography Open Database", "space_group": "P-1", "cell": {"a": 6.97, "b": 7.078, "c": 16.56, "alpha": 101.96, "beta": 93.63, "gamma": 94.07}, "sites": [["C", "2i", 0.0085, 0.0734, 0.3257], ["C", "2i", 0.0365, 0.2876, 0.3181], ["C", "2i", 0.0547, 0.9652, 0.1735], ["C", "2i", 0.0578, 0.0721, 0.7553], ["C", "2i", 0.068, 0.3206, 0.2324], ["C", "2i", 0.1038, 0.8122, 0.1138], ["C", "2i", 0.1086, 0.1553, 0.1672], ["C", "2i", 0.1817, 0.2424, 0.5003], ["C", "2i", 0.2032, 0.8503, 0.0486], ["C", "2i", 0.2035, 0.0299, 0.3616], ["C", "2i", 0.2056, 0.1881, 0.0998], ["C", "2i", 0.2187, 0.3761, 0.3742], ["C", "2i", 0.2531, 0.0367, 0.0401], ["C", "2i", 0.272, 0.0737, 0.7765], ["C", "2i", 0.2758, 0.2214, 0.4223], ["C", "2i", 0.4858, 0.2347, 0.4435], ["H", "2i", 0.0328, 0.2014, 0.7469], ["H", "2i", 0.0701, 0.685, 0.1176], ["H", "2i", 0.0746, 0.6452, 0.6614], ["H", "2i", 0.0869, 0.9372, 0.6341], ["H", "2i", 0.1892, 0.924, 0.3903], ["H", "2i", 0.1922, 0.4937, 0.4121], ["H", "2i", 0.2388, 0.3147, 0.0951], ["H", "2i", 0.2911, 0.9975, 0.3186], ["H", "2i", 0.3175, 0.0595, 0.9951], ["H", "2i", 0.3219, 0.4073, 0.3412], ["O", "2i", 0.0713, 0.4833, 0.2204], ["N", "2i", 0.1074, 0.2613, 0.5597], ["N", "2i", 0.3527, 0.7563, 0.5416], ["Br", "2i", 0.2734, 0.6385, 0.969], ["F", "2i", 0.3261, 0.9021, 0.785], ["F", "2i", 0.3322, 0.1977, 0.8474], ["F", "2i", 0.3746, 0.1252, 0.718]]}}, "measured": ["The calculation began from the structure of COD 1555825 (Huang et al., Organic letters, 2016, doi:10.1021/acs.orglett.6b02599)."], "notes_on_the_results": {"notes": ["DFT reaches this structure both by itself and after a learned potential has taken the relaxation's first steps. No distortion of lower symmetry was looked for, except any that an order of spins or orbitals brings, so the crystal may be unstable against one.", "The crystal's relaxation moved far from the starting structure.", "Its volume ends 8% smaller and its cell's c ends 7% shorter than in the measured structure from which it began. The calculation leaves out thermal and zero-point expansion.", "The strongest bonds, judged by their lengths, form separate C₁₆H₁₀ON₂BrF₃ groups, and the shortest contact between those is H–O at 2.20 Å. Between atoms other than H it is Br–F at 3.02 Å.", "No moments survive from a start with parallel spins.", "The band gap is indirect, from the zone-boundary point k = (0.5, −0.5, 0) to a point near k = (0.26, 0.04, 0.06). The least direct gap lies at a point near k = (0.34, 0.13, −0.08). Here k is in the reciprocal axes of the conventional cell."]}, "run_times": {"relaxation_and_ground_state": ["The learned potential PET-MAD, first guess at the structure, which DFT may not use (66 atoms): 56 s on 4 vCPUs (AMD EPYC).", "r²SCAN+rVV10 single point, 2 runs (66 atoms, 16 k-points, spin-polarised): 17 to 20 s each on 16 vCPUs (AMD EPYC).", "r²SCAN+rVV10 relaxation, 5 runs (66 atoms): from 11 s (12 k-points, 2 steps) to 54 s (16 k-points, 18 steps) on 16 vCPUs, summing to 2.5 min.", "r²SCAN+rVV10 single point with band energies, 2 runs (66 atoms, 16 k-points): 20 s (bands at 61 k-points) and 23 s (bands at 71 k-points) on 16 vCPUs (AMD EPYC).", "Together these used 65 vCPU-minutes."]}}